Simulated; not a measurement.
{"film": "amorphous In–Ga–Zn oxide (In:Ga:Zn = 4:2:3)", "defect": "an oxygen vacancy", "series": "Oxygen vacancies in amorphous In–Ga–Zn oxide (In:Ga:Zn = 4:2:3), from site to site", "method": "Plane-wave PAW DFT in our DFT code, at the one k-point (¼, ¼, ¼) and at the film's own fixed lattice. r²SCAN found the structures, with the middle of a smooth cutoff at 330 eV in the searches and then at 540 eV. HSE06, DD-PBE0 and HISS are single points at those structures, at 510 eV. DD-PBE0 has 1/ε∞ = 0.267 of exact exchange, by the film's calculated ε∞, and HISS is a double range-separated hybrid. An even number of electrons was relaxed without spin, and then tested for a lower magnetic state in r²SCAN, but in the hybrids only at saddles with a narrow gap. \"HSE06, relaxed\" is no single point, but has each structure converged again in HSE06. At each charge DFT relaxed starting structures about the site, and for a full shell that stayed there a learned potential proposed more. The lowest form at the site was taken, which needn't be the lowest in the cell. Where hops were searched, it then settled, step by step, into any lower minimum that it reaches with its electrons kept, either over less than 0.2 eV or, if that minimum is no hop away, by a way no higher than its lowest hop. Values are for the settled form unless they say otherwise. A vacancy lies at that O site of the perfect film which is left over when all O are matched to those by the least movement, so it can move while trapped electrons stay on some of the same metals. An ionised one often settles at another site, and its main level then includes that move. Annealing, which wasn't done, would let an ionised one find lower sites and the glass close up further about it, and so raise its levels. A formation energy has the Fermi level at the conduction edge, counts O from ½O₂ and H from ½H₂ at rest, and has Kumagai and Oba's correction for a charge's images. A level (q/q′) is the Fermi level at which those charges tie. Levels are counted from the same method's conduction edge in the perfect cell, with its atoms at rest, so a negative one is in the gap and a positive one in the band. That edge is at Γ, from a 2×2×2 mesh. Electrons that spread over more than a quarter of the atoms are the band's, and give no value. Atoms' shares and charges, lengths and harmonic wavenumbers are r²SCAN's. A free energy adds the ideal gas and three modes for each atom that comes or goes, and no other change in the film's vibrations or edges. To see whether the glass itself had relaxed, each full shell's form was undone, with any missing O put back in the best of up to 25 holes. A form one hop away wasn't, and may include such a gain. It's the end of one of the lowest few hops, and others may end lower. In, Ga and Zn count as bonded to O within 2.65, 2.35 and 2.5 Å, and to H within 2.45, 2.2 and 2.25. A bond to O is broken or made if it passes that by 0.15 Å on both sides. Coordinates are in Å from the O, the vacant site, the H or the middle of two H.", "film's_making": "The film is modelled by 6 cubic, periodic and stoichiometric cells of 168 atoms, with no surface and no hydrogen of their own. A learned potential cooled each from a melt, at 10 K/ps from 1,900 to 700 K, at no pressure. 2 more of this film's cells were dropped for beginning to crystallise. r²SCAN relaxed the cells to zero pressure, though a cube keeps a shear stress of about 1 GPa, and aged them: it put a vacancy (neutral, and +2) or a proton at each O, or a hydride beside each metal atom, relaxed, undid that and relaxed again, and kept any form that was over 0.04 eV lower with no O–O or metal–metal bond. A wider search can still find lower ones. A sputtered or ALD film isn't made so, and its structure may differ.", "known_errors": "At 34 sites r²SCAN's search was repeated with twice the effort and another seed. Of their 60 forms, 49 kept their energy within 0.05 eV. Seven came out lower, by up to 0.4 eV (about 30% of r²SCAN's gap), and four higher, by up to 0.75. Forms in five compositions were relaxed again in cells eight times as large, in r²SCAN at the lower cutoff and with no new search. Some bare vacancies then gave their electrons to the band, and fell by 0.4 to 1.5 eV (30% of r²SCAN's gap or more), so the small cell can hold forms that a film wouldn't. They were all three neutral ones whose filled level lay within 0.3 eV of the conduction edge, three of 13 from there to 0.7, and seven of nine at +1 within 0.6, but none of 13 deeper forms. With electrons kept at the defect, 39 levels moved by 0.05 eV (root mean square; 4% of that gap), and 81 formation energies by 0.06, but 20 others, in which more than five atoms move over 0.5 Å, by 0.18 (15%). At the same structures, 16 r²SCAN levels differed in VASP by 0.04 eV, and 40 formation energies by 0.07 (root mean squares; 3 and 5% of the gap). From each method's conduction edge, 29 levels lay on average 0.57 eV higher in r²SCAN than in the RPA with G₀W₀'s edge, and 0.40 higher in HSE06 (19 and 14% of G₀W₀'s gap). DD-PBE0's and HISS's differed from the RPA's by 2 and 5% of it (root mean squares), though their gaps are 17% wider. Where the ionised vacancy barely stays at its site, how far it settles depends on the search. ", "lab_check": "We found no measured thermodynamic level or formation energy of this defect in an amorphous film, so those and their trends with composition are unchecked. In crystalline ZnO, each method makes the vacancy deep, with no stable +1 charge, as is observed. Its filled level's depth there was 32% (1.0 eV) less than its absorption peak's energy in HSE06, which misses our bar of 0.8 eV, and 9 to 11% less in DD-PBE0 and HISS. With no bar set, 53 neutral vacancies' filled levels in amorphous InGaZnO₄ were compared with the mean optical depths of states in two sorts of transistor, which were put down to vacancies only by comparison with DFT. On average HSE06's were 17 and 31% too shallow, DD-PBE0's 36 and 13% too deep, and HISS's within 15%. HSE06's gap of amorphous InGaZnO₄ is 21% under measured ones, and DD-PBE0's and HISS's are 8 to 9% over.", "cell": {"atoms": "In32 Ga16 Zn24 O96", "side_Å": 13.03, "film's_density_g/cm³": 6.04}, "site": "cell 6, site 97 (InGaZn), an O that was chosen at random, apart from its cell's others", "that_O_in_the_perfect_film": {"its_metals_(and_how_many_O_each_has)": "Ga at 1.83 Å (4 O), Zn at 1.96 Å (4 O), In at 2.10 Å (5 O)", "Bader_charge_e": -1.28, "electron's_potential_energy_over_the_mean_at_O_eV": -0.13, "atoms_within_3.5_Å_xyz": "O 0.00 0.00 0.00; Ga -1.61 -0.44 0.76; Zn 1.28 1.14 0.97; In 0.50 0.41 -1.99; Zn -1.40 2.45 0.13; O -0.09 2.35 1.70; O -0.25 2.43 -1.57; O -1.22 -0.82 2.55; O 2.62 -0.30 -1.46; O -2.49 1.18 1.29; O -2.19 0.56 -2.21; O -2.75 -1.74 0.23; O 2.13 -2.12 1.29; O 0.02 -3.24 -0.96; O 2.17 2.59 -0.49"}, "cell's_gap_eV": {"r²SCAN": 1.01, "HSE06": 2.14, "DD-PBE0": 3.0, "HISS": 3.04, "HSE06, relaxed": 2.21}, "calculated_static_permittivity_in_the_correction": 13.1, "charges": [{"charge": "+2", "starting_structures": "30, of which 6 went to another place or bonding", "film's_change": {"furthest_move": "Ga by 1.42 Å", "move_over_0.5_Å": "1 Ga, 2 Zn and 3 O", "bonds_broken": "1 In–O, 1 Ga–O and 1 Zn–O", "bonds_made": "1 In–O, 2 Ga–O and 3 Zn–O"}, "atoms_within_3.5_Å_xyz": "In 0.67 0.53 -2.18; Zn 1.58 1.79 1.30; Zn -1.52 2.27 0.09; O -0.21 2.22 1.60; O -0.19 2.34 -1.47; O 2.54 -0.18 -1.43; O -1.56 -0.91 2.42; O 0.02 -2.95 -0.96; O -2.13 0.64 -2.25; O 2.08 -2.01 1.29; Ga -2.94 -0.57 1.22; O -2.67 1.28 1.39; O -2.93 -1.45 -0.33; Ga 0.94 -3.24 0.61; In -1.21 1.10 3.06", "formation_energy_eV": {"r²SCAN": 2.84, "HSE06": 3.1, "DD-PBE0": 3.86, "HISS": 4.07, "HSE06, relaxed": 3.21}, "of_which_the_images'_correction_in_r²SCAN_eV": 0.24, "a_lower_form_one_hop_away": {"hop": "the vacancy moves", "barrier_in_r²SCAN_eV": 0.6, "formation_energy_eV": {"r²SCAN": 2.61, "HSE06": 2.88, "DD-PBE0": 3.66, "HISS": 4.03, "HSE06, relaxed": 3.03}}}, {"charge": "+1", "starting_structures": "8, of which 2 gave electrons to the conduction band", "trapped_electrons": {"of_the_highest_filled_level": "In with 4 O has 29% (and gains 0.49 e), Zn with 3 O has 10% (and gains 0.12 e)", "closest_of_those_metals": "In–Zn at 3.13 Å, against 3.14 in the perfect film"}, "film's_change": {"furthest_move": "Ga by 1.35 Å", "move_over_0.5_Å": "1 Ga, 2 Zn, 1 In and 5 O", "bonds_broken": "3 In–O, 1 Ga–O and 2 Zn–O", "bonds_made": "2 In–O, 1 Ga–O and 2 Zn–O"}, "trapped_electrons'_Kohn–Sham_level_eV": {"r²SCAN": -0.63, "HSE06": -1.21, "DD-PBE0": -2.0, "HISS": -1.77, "HSE06, relaxed": -1.47}, "formation_energy_eV": {"r²SCAN": 3.6, "HSE06": 3.68, "DD-PBE0": 4.11, "HISS": 4.51, "HSE06, relaxed": 3.73}, "of_which_the_images'_correction_in_r²SCAN_eV": 0.06}, {"charge": "0", "starting_structures": "31, of which 6 gave electrons to the conduction band", "trapped_electrons": {"of_the_highest_filled_level": "In with 3 O has 27% (and gains 0.83 e), Zn with 3 O has 15% (and gains 0.27 e)", "closest_of_those_metals": "In–Zn at 2.67 Å, against 3.14 in the perfect film"}, "film's_change": {"furthest_move": "Ga by 1.29 Å", "move_over_0.5_Å": "1 Ga, 1 In, 6 O and 2 Zn", "bonds_broken": "3 In–O, 1 Ga–O and 1 Zn–O", "bonds_made": "2 In–O, 1 Ga–O and 3 Zn–O"}, "atoms_within_3.5_Å_xyz": "In 0.31 -0.44 -1.25; Zn 1.28 1.19 0.63; Zn -1.45 2.31 0.03; O -0.06 2.31 1.58; O 0.03 -2.70 -0.93; O -1.47 -0.83 2.40; O -0.29 2.65 -1.53; Ga -2.84 -0.49 1.20; O 2.68 -0.48 -1.57; O -2.83 -1.34 -0.38; O 2.05 -2.07 1.24; O -2.20 0.70 -2.25; O -2.61 1.37 1.36; In -1.14 1.21 3.01; O -0.05 -1.05 -3.28; Ga 0.82 -3.30 0.65; O 3.03 0.95 1.46", "trapped_electrons'_Kohn–Sham_level_eV": {"r²SCAN": -0.59, "HSE06": -1.19, "DD-PBE0": -1.97, "HISS": -1.68, "HSE06, relaxed": -1.33}, "formation_energy_eV": {"r²SCAN": 3.31, "HSE06": 3.01, "DD-PBE0": 3.05, "HISS": 3.38, "HSE06, relaxed": 2.99}, "a_lower_form_one_hop_away": {"hop": "the vacancy moves", "barrier_in_r²SCAN_eV": 1.84, "formation_energy_eV": {"r²SCAN": 3.22, "HSE06": 2.96, "DD-PBE0": 2.97, "HISS": 3.15, "HSE06, relaxed": 2.97}}}], "level_(+2/0)_from_the_conduction_edge_eV": {"r²SCAN": 0.24, "HSE06": -0.04, "DD-PBE0": -0.4, "HISS": -0.34, "HSE06, relaxed": -0.11}, "that_level_with_the_lower_forms_one_hop_away_eV": {"r²SCAN": 0.3, "HSE06": 0.04, "DD-PBE0": -0.35, "HISS": -0.44, "HSE06, relaxed": -0.03}, "stable_charge_at_the_conduction_edge,_before_any_hop": {"r²SCAN": "+2", "HSE06": "0", "DD-PBE0": "0", "HISS": "0", "HSE06, relaxed": "0"}, "those_methods_agree_on_it": false, "levels_with_every_charge_at_the_chosen_site_eV": {"(+2/+1)": {"r²SCAN": 0.76, "HSE06": 0.59, "DD-PBE0": 0.25, "HISS": 0.44, "HSE06, relaxed": 0.52}, "(+1/0)": {"r²SCAN": -0.28, "HSE06": -0.67, "DD-PBE0": -1.06, "HISS": -1.13, "HSE06, relaxed": -0.74}}, "correlation_energy_U_there,_the_second_electron's_level_less_the_first's_eV": {"r²SCAN": -1.04, "HSE06": -1.26, "DD-PBE0": -1.31, "HISS": -1.58, "HSE06, relaxed": -1.25}, "notes": ["At charge +2, the film doesn't go back once the defect is undone, but in r²SCAN stays 0.78 eV over where it began.", "In HSE06, the other charge is the stable one after that hop."], "note_on_the_runs": "A run of rough relaxations has up to four, with the time of all and the steps of the longest.", "run_times": ["rough r²SCAN relaxations of a search, in our DFT code, 42 runs (167 to 168 atoms): 51 to 786 s each on 8 vCPUs (AMD EPYC).", "relaxations with a learned potential, and not DFT, 2 runs (167 atoms): 6 to 8 s each on one shared H100.", "r²SCAN relaxation and single point, in our DFT code, 6 runs (167 to 168 atoms): 178 to 519 s each on 8 vCPUs (AMD EPYC).", "single points in HSE06, DD-PBE0, HISS, with the search for lower states, in our DFT code, 4 runs (167 to 168 atoms): 38 to 140 s each on one H200.", "HSE06 relaxation and single point, in our DFT code, 3 runs (167 atoms): 29 to 46 s each on one H200.", "rough r²SCAN relaxations of a search, in our DFT code, 5 runs (167 atoms): 288 to 575 s each on 4 vCPUs (AMD EPYC, Intel Xeon).", "the molecule O₂ in each method, in our DFT code (2 atoms): 291 s on 8 vCPUs (AMD EPYC).", "r²SCAN force constants by finite differences, in our DFT code (168 atoms): 272 s on 8 vCPUs (AMD EPYC).", "HSE06 relaxation and single point, in our DFT code (168 atoms): 25 s on one H100.", "single points in r²SCAN, HSE06, DD-PBE0, HISS, with the search for lower states, in our DFT code (168 atoms): 136 s on one H200.", "single points in HSE06, with the search for lower states, in our DFT code (168 atoms): 36 s on one H200."]}